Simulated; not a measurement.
{"reaction": "[Zn(H₂O)₆]²⁺ + C₃H₄N₂ ⇌ [Zn(C₃H₄N₂)(H₂O)₅]²⁺ + H₂O", "what": "Binding of C₃H₄N₂, to give Zn(II) with 1 × imidazole, at a net charge of +2", "ligand": {"name": "imidazole", "as_a_neutral_molecule": "C₃H₄N₂", "SMILES_without_its_movable_protons,_and_with_its_donors_numbered": "c1c[n-:1]c[n:2]1"}, "about": "An equilibrium in water at 25 °C and infinite dilution, of the sort that decides what wet etches, cleans and polishes dissolve and keep in solution. A complex here has one central atom, and is given in its lowest form found, with whatever number of bound waters that has. Ions and ligands are crossed to fill series, so many of these species would really precipitate, polymerise or react further, or form too slowly to be seen, and none of that is considered.", "series": ["Binding of C₃H₄N₂, to give M(II) with 1 × imidazole, at a net charge of +2", "Binding of L, with a charge of 0, to give Zn(II) with 1 × L, at a net charge of +2", "Binding of C₃H₄N₂, to give Zn(II) with n × imidazole, at a net charge of +2"], "method": {"solvent": "There are two models of the water, both inside a continuum. The fuller one gives each solute 12 explicit outer waters, beyond any that are bound to its centre. The other has no outer waters. The continuum has no hydrogen bonds, and hydrates small or highly charged ions too weakly, so without outer waters a reaction that neutralises charge is often too favourable by many powers of ten.", "structures": "The learned potential OrbMol-v2, with a cheap continuum and corrections from DFT, searched the number of bound waters, the donors, the protons' places, the shape and the conformation. The lowest forms were then relaxed in B3LYP-D4 by PySCF, in C-PCM water with SMD's radii, with def2-SVP on H to F, def2-TZVP on heavier atoms (less the main groups' f functions), and diffuse functions on N, chalcogens and halogens. They were ranked by their free energy in ωB97M-V, the main method, less 8 kJ/mol for each bound water, which is our estimate of its gain from outer waters. The lowest was given outer waters, as were any close second and any likely form with one or two more bound waters, which may last only among outer ones. The lowest of those was then taken, by that method and the potential's vibrations, or by DFT's own where those were in doubt. It's used in every method. The model with no outer waters uses the form from which that cluster was begun, which needn't be its own lowest. Except under its clusters, a species is described below as it is with no outer waters.", "outer_waters": "The learned potential searched about 250 arrangements of the outer waters on that form, and B3LYP-D4 relaxed the whole of the likeliest cluster in which the solute keeps its protons and ligands. Its vibrations are from one-sided differences of DFT's forces, less the potential's estimate of their anharmonic error. A solute X has the chemical potential of X(H₂O)₁₂, less that of (H₂O)₁₂ at a twelfth of the liquid's concentration. One minimum so stands for the liquid's many arrangements. Bound waters may come off as it relaxes, which leaves more than 12 outer ones, and those further ones are subtracted at water's own chemical potential. The solute's conformation isn't searched again among the waters, so it may keep an inner hydrogen bond that they would really open. A free ligand, or an ion with only water's ligands, usually has the mean of two or three independent searches. Any CCSD(T) value with outer waters is ωB97M-V's, plus what CCSD(T) changes in the reaction without them, in which each proton is for this counted as H₃O⁺ less H₂O. There is none if a species has another form among the waters.", "free_energies": "All methods share the terms for nuclear motion: a rigid rotor with B3LYP-D4's unscaled harmonic vibrations, from differences of its forces, with Grimme's free-rotor entropy for modes under about 100 cm⁻¹. Small imaginary wavenumbers, which waters' nearly free turns often give, count as real. The terms include the spin's multiplicity and the symmetry number, which for a complex and its clusters is that of its donors on the nearest ideal polyhedron, halved if it's chiral and its ligand isn't. A linear complex has the whole molecule's, if that is larger. Other forms, conformers and orbital degeneracy aren't counted. Solutes are at 1 mol/L, and water is the pure liquid.", "energies": "Final energies are single points by PySCF, in the def2-TZVPD basis with density fitting, in SMD's continuum of water at 25 °C, with SMD18's radii for Br and I and at least 2 Å for each metal. Elements past Kr have def2's scalar-relativistic core potentials, and there is no other relativity, no spin–orbit coupling and no counterpoise correction. The second continuum is C-PCM, with 1.2 times the van der Waals radii (1.32 Å for H, and at least 2.4 Å for metals) and no surface tensions. The values in a vacuum are on the same structures. There most ions with two or more negative charges don't bind their last electrons, which only the basis holds in. CCSD(T) is a composite estimate of its basis limit in a vacuum, with ωB97M-V's solvation energy added: Hartree–Fock in quadruple zeta, MP2's correlation extrapolated from triple and quadruple zeta (both by PySCF), and Psi4's DLPNO-CCSD(T) less its local MP2 in triple zeta, with its normal cut-offs, but for a tight one on pairs and looser ones on triples. The bases are jun-cc-pV(n+d)Z for H, B to F and Al to Cl, cc-pwCVnZ for the d block, and aug-cc-pwCVnZ less its highest diffuse shell for the heavier p block, with core potentials from Cu on. The d block's outer cores and the heavier p block's d shells are correlated, and other cores are frozen. On 14 small reactions of ours, the local approximation was 0.014 eV (0.6% of their mean size) from canonical CCSD(T) on average, and at most 0.04 eV (3%), and bound every complex a little too weakly.", "water": "With outer waters, a water molecule's chemical potential is the step from (H₂O)₁₂ to (H₂O)₁₃, by the means of about 16 searches of each. Without them, it's that of one molecule in the continuum, at 55.34 mol/L.", "properties": "Charges, spins and Wiberg's bond orders are of ωB97M-V's orbitals in SMD, in intrinsic atomic orbitals that are built on the free atoms' Hartree–Fock orbitals. The frontier levels are that calculation's too, where the lowest empty one is often a diffuse state, and the dipole is about the centre of mass.", "tests": "Of 464 species that were searched again with twice the starts, 13 came out over 14 kJ/mol lower with outer waters, which is 2.5 powers of ten in a constant, and 13 as much higher. The largest fall was 25 kJ/mol. Of 925 searches of outer waters on ions that had several, 1 ended over 25 kJ/mol above their middle one, or the lower of two. Such a stray is left out, but wouldn't be noticed in a complex with a ligand, which nearly always has only one. In 189 reactions with no outer waters, ωB97M-V/def2-QZVPPD was 2.9 kJ/mol from the main method on average (4.2% of their free energies' mean size). In 189 reactions with no outer waters, ωB97M-V by Psi4 was 0.9 kJ/mol from the main method on average (1.3% of their free energies' mean size).", "runs": "The runs below include those on rival forms, whose warnings needn't apply to the forms that are used."}, "results": [{"model": "with 12 outer waters", "equation": "[Zn(H₂O)₆]²⁺ + C₃H₄N₂ ⇌ [Zn(C₃H₄N₂)(H₂O)₅]²⁺ + H₂O", "known_error": "Against 553 binding constants that were measured, or follow from measured constants, ωB97M-V's values with 12 outer waters were 2.5 powers of ten off on average (50% of their mean size), with a mean error of +1.8. The other methods' average misses were: PBE0-D3(BJ) 3.3, r²SCAN-D4 2.9, CCSD(T) 2.5 (on 131). Between like-charged cases that differ only in the ion or the ligand, the 2741 changes were off by 67% of their measured mean size, and 92% of the 1754 of a power of ten or more had the right sign. Within one oxidation state, the 2708 changes were off by 67% of their measured mean size, and 92% of the 1736 of a power of ten or more had the right sign. The check of ωB97M-V, whose marks were 2 powers of ten, 50% and 85%, was missed. For the 270 with a ligand that we class, like this one, as binding by one donor, the mean error was +0.3, with a standard deviation of 1.9. For the 78 with this case's charges, the mean error was +2.4, with a standard deviation of 1.8. For the 45 with this ion, the mean error was +2.7, with a standard deviation of 2.1. For the 24 with this ligand, the mean error was +1.0, with a standard deviation of 1.2.", "scatter": "Independent searches of one solute's outer waters scatter by about 6 kJ/mol, which here is a standard deviation of about 1.3 in the value.", "log₁₀ K of binding": {"ωB97M-V": 4.3, "PBE0-D3(BJ)": 3.7, "r²SCAN-D4": 3.5, "CCSD(T)": 4.5}, "agreement": "The 4 methods agree in sign, and span 1.0, or 23% of ωB97M-V's value. They share the structures and the model of the water, whose errors aren't in that spread."}, {"model": "with no outer waters", "equation": "[Zn(H₂O)₆]²⁺ + C₃H₄N₂ ⇌ [Zn(C₃H₄N₂)(H₂O)₅]²⁺ + H₂O", "known_error": "Against 553 binding constants that were measured, or follow from measured constants, ωB97M-V's values with no outer waters were 9.3 powers of ten off on average (185% of their mean size), with a mean error of +9.3. The other methods' average misses were: PBE0-D3(BJ) 10.0, r²SCAN-D4 10.1, LC-ωPBE-D3(BJ) 10.4, CCSD(T) 9.1 (on 188). Between like-charged cases that differ only in the ion or the ligand, the 2741 changes were off by 121% of their measured mean size, and 93% of the 1754 of a power of ten or more had the right sign. Within one oxidation state, the 2708 changes were off by 120% of their measured mean size, and 93% of the 1736 of a power of ten or more had the right sign. The check of ωB97M-V, whose marks were 2 powers of ten, 50% and 85%, was missed. For the 270 with a ligand that we class, like this one, as binding by one donor, the mean error was +6.9, with a standard deviation of 5.1. For the 78 with this case's charges, the mean error was +4.3, with a standard deviation of 3.5. For the 45 with this ion, the mean error was +8.0, with a standard deviation of 5.3. For the 24 with this ligand, the mean error was +1.2, with a standard deviation of 1.1.", "log₁₀ K of binding": {"ωB97M-V": 2.8, "PBE0-D3(BJ)": 3.2, "r²SCAN-D4": 2.6, "LC-ωPBE-D3(BJ)": 3.9, "CCSD(T)": 3.0}, "agreement": "The 5 methods agree in sign, and span 1.3, or 46% of ωB97M-V's value. They share the structures and the model of the water, whose errors aren't in that spread.", "in_another_continuum": {"ωB97M-V in C-PCM": 3.2}}], "free_energy's_parts_kJ_per_mol": {"ωB97M-V energy in a vacuum": -125.8, "ωB97M-V SMD solvation": 86.8, "B3LYP-D4 nuclear motion, with spin and symmetry": 22.9, "total with no outer waters": -16.1, "ωB97M-V change to the model with outer waters": -8.7, "total with 12 outer waters": -24.8}, "species": [{"species": "[Zn(H₂O)₆]²⁺", "spin": "singlet", "coordination_number": 6, "shape": "octahedral", "bonds_to_the_centre": [{"donor": "H₂O", "B3LYP-D4_lengths_Å": [2.12, 2.12, 2.121, 2.125, 2.128, 2.128], "ωB97M-V_bond_orders": [0.11, 0.11, 0.11, 0.11, 0.11, 0.11]}], "ωB97M-V_charges_e": {"Zn": 1.58, "H₂O, on average": 0.07}, "most_positive_proton": {"on": "O", "ωB97M-V_charge_e": 0.436, "B3LYP-D4_bond_length_Å": 0.971}, "ωB97M-V_levels_eV": {"highest filled": -12.048, "lowest empty": 0.319}, "ωB97M-V_dipole_D": 6.14, "ωB97M-V_SMD_solvation_energy_kJ_per_mol": -912.2, "CCSD_T1_diagnostic": 0.0096, "B3LYP-D4_zero_point_energy_kJ_per_mol": 382.4, "B3LYP-D4_symmetric_stretch_of_the_bonds_to_the_centre_cm⁻¹": 347, "symmetry_number": 24, "searched": {"relaxations by the learned potential": 264, "constitutions ranked by DFT": 9, "forms that DFT began to relax": 6}, "other_forms": [{"form": "[Zn(H₂O)₅]²⁺", "spin": "singlet", "shape": "trigonal bipyramidal", "donors": {"H₂O": 5}, "free_energy_above_it_with_no_outer_waters_kJ_per_mol": {"ωB97M-V": 15.4, "PBE0-D3(BJ)": 12.4, "r²SCAN-D4": 18.5, "LC-ωPBE-D3(BJ)": 10.0}}], "its_clusters_with_outer_waters": [{"hydrogen_bonds_given_to_the_outer_waters": 12, "hydrogen_bonds_taken_from_them": 5, "ωB97M-V_charge_on_them_e": 0.56, "B3LYP-D4_bonds_to_the_centre_Å": {"H₂O": [2.102, 2.126, 2.15, 2.161, 2.169, 2.171]}, "ωB97M-V_chemical_potential_less_that_with_no_outer_waters_kJ_per_mol": -14.2}, {"hydrogen_bonds_given_to_the_outer_waters": 12, "hydrogen_bonds_taken_from_them": 5, "ωB97M-V_charge_on_them_e": 0.54, "B3LYP-D4_bonds_to_the_centre_Å": {"H₂O": [2.125, 2.137, 2.139, 2.141, 2.162, 2.184]}, "ωB97M-V_chemical_potential_less_that_with_no_outer_waters_kJ_per_mol": -15.3}, {"hydrogen_bonds_given_to_the_outer_waters": 11, "hydrogen_bonds_taken_from_them": 4, "ωB97M-V_charge_on_them_e": 0.56, "B3LYP-D4_bonds_to_the_centre_Å": {"H₂O": [2.119, 2.123, 2.126, 2.138, 2.162, 2.198]}, "ωB97M-V_chemical_potential_less_that_with_no_outer_waters_kJ_per_mol": -17.9}]}, {"species": "C₃H₄N₂", "spin": "singlet", "the_ligands'_movable_protons_are_on": {"ring N": 1}, "most_positive_proton": {"on": "N", "ωB97M-V_charge_e": 0.364, "B3LYP-D4_bond_length_Å": 1.018}, "ωB97M-V_most_negative_donor's_charge_e": -0.49, "ωB97M-V_levels_eV": {"highest filled": -8.855, "lowest empty": 1.302}, "ωB97M-V_dipole_D": 5.42, "ωB97M-V_SMD_solvation_energy_kJ_per_mol": -39.2, "CCSD_T1_diagnostic": 0.0121, "B3LYP-D4_zero_point_energy_kJ_per_mol": 186.9, "symmetry_number": 1, "searched": {"relaxations by the learned potential": 132, "constitutions ranked by DFT": 1, "forms that DFT began to relax": 1}, "its_clusters_with_outer_waters": [{"hydrogen_bonds_given_to_the_outer_waters": 1, "hydrogen_bonds_taken_from_them": 1, "ωB97M-V_charge_on_them_e": -0.06, "ωB97M-V_chemical_potential_less_that_with_no_outer_waters_kJ_per_mol": 12.3}, {"hydrogen_bonds_given_to_the_outer_waters": 1, "hydrogen_bonds_taken_from_them": 2, "ωB97M-V_charge_on_them_e": -0.07, "ωB97M-V_chemical_potential_less_that_with_no_outer_waters_kJ_per_mol": 14.3}, {"hydrogen_bonds_given_to_the_outer_waters": 1, "hydrogen_bonds_taken_from_them": 2, "ωB97M-V_charge_on_them_e": -0.08, "ωB97M-V_chemical_potential_less_that_with_no_outer_waters_kJ_per_mol": 11.4}]}, {"species": "[Zn(C₃H₄N₂)(H₂O)₅]²⁺", "spin": "singlet", "coordination_number": 6, "shape": "octahedral", "opposite_each_other": ["H₂O and H₂O", "H₂O and H₂O", "H₂O and ring N of C₃H₄N₂"], "bonds_to_the_centre": [{"donor": "ring N of C₃H₄N₂", "B3LYP-D4_lengths_Å": [2.046], "ωB97M-V_bond_orders": [0.18]}, {"donor": "H₂O", "B3LYP-D4_lengths_Å": [2.155, 2.161, 2.163, 2.165, 2.168], "ωB97M-V_bond_orders": [0.11, 0.1, 0.1, 0.1, 0.1]}], "ωB97M-V_charges_e": {"Zn": 1.56, "C₃H₄N₂": 0.12, "H₂O, on average": 0.06}, "the_ligands'_movable_protons_are_on": {"ring N": 1}, "most_positive_proton": {"on": "O", "ωB97M-V_charge_e": 0.432, "B3LYP-D4_bond_length_Å": 0.971}, "ωB97M-V_levels_eV": {"highest filled": -9.369, "lowest empty": 0.349}, "ωB97M-V_dipole_D": 6.66, "ωB97M-V_SMD_solvation_energy_kJ_per_mol": -833.8, "CCSD_T1_diagnostic": 0.0107, "B3LYP-D4_zero_point_energy_kJ_per_mol": 513.7, "symmetry_number": 4, "searched": {"relaxations by the learned potential": 528, "constitutions ranked by DFT": 22, "forms that DFT began to relax": 11}, "other_forms": [{"form": "[Zn(C₃H₄N₂)(H₂O)₄]²⁺", "spin": "singlet", "shape": "trigonal bipyramidal", "donors": {"ring N of C₃H₄N₂": 1, "H₂O": 4}, "the_ligands'_movable_protons_are_on": {"ring N": 1}, "free_energy_above_it_with_no_outer_waters_kJ_per_mol": {"ωB97M-V": 0.8, "PBE0-D3(BJ)": -2.7, "r²SCAN-D4": 3.1, "LC-ωPBE-D3(BJ)": -5.6}}], "B3LYP-D4_harmonic_wavenumbers_cm⁻¹": "37 43 56 69 76 94 102 111 119 128 129 142 151 153 174 188 196 201 224 272 285 287 327 392 410 415 425 429 529 548 569 597 612 620 659 690 766 857 894 934 963 1077 1102 1140 1204 1284 1376 1458 1540 1577 1581 1583 1586 1590 1595 3269 3281 3292 3595 3749 3750 3751 3751 3753 3825 3826 3827 3828 3829", "B3LYP-D4_atoms_Å": "Zn 0.000 0.000 0.000; C 1.875 1.790 -3.348; C 1.770 1.521 -2.007; N 0.663 0.720 -1.796; C 0.109 0.507 -2.985; N 0.816 1.139 -3.942; H 2.591 2.373 -3.920; H 2.408 1.845 -1.188; H -0.782 -0.086 -3.181; O -0.784 -0.753 1.861; O 0.163 1.926 0.975; O -0.163 -2.043 -0.686; O -2.075 0.357 -0.517; O 1.969 -0.505 0.739; H -1.519 -0.234 2.229; H -2.269 1.287 -0.720; H 0.234 1.881 1.942; H -0.430 -2.143 -1.615; H 2.163 -0.181 1.633; H -0.795 -2.578 -0.180; H 0.598 1.132 -4.937; H 0.911 2.475 0.688; H 2.137 -1.461 0.772; H -2.728 0.101 0.154; H -0.128 -0.809 2.574", "forms_compared_with_outer_waters": {"about": "Each is from its own search, and as DFT left it. Their free energies are by ωB97M-V and the learned potential's vibrations, and are unsure by about 10 kJ/mol. ", "forms": [{"form": "[Zn(C₃H₄N₂)(H₂O)₅]²⁺", "spin": "singlet", "shape": "octahedral", "donors": {"ring N of C₃H₄N₂": 1, "H₂O": 5}, "the_ligands'_movable_protons_are_on": {"ring N": 1}, "free_energy_kJ_per_mol": 0}, {"form": "[Zn(C₃H₄N₂)(H₂O)₄]²⁺", "spin": "singlet", "shape": "trigonal bipyramidal", "donors": {"ring N of C₃H₄N₂": 1, "H₂O": 4}, "the_ligands'_movable_protons_are_on": {"ring N": 1}, "free_energy_kJ_per_mol": 4}]}, "its_clusters_with_outer_waters": [{"hydrogen_bonds_given_to_the_outer_waters": 10, "hydrogen_bonds_taken_from_them": 3, "ωB97M-V_charge_on_them_e": 0.49, "B3LYP-D4_bonds_to_the_centre_Å": {"ring N of C₃H₄N₂": [2.079], "H₂O": [2.128, 2.152, 2.17, 2.188, 2.222]}, "ωB97M-V_chemical_potential_less_that_with_no_outer_waters_kJ_per_mol": -20.9}], "the_first_cluster's_B3LYP-D4_atoms_Å": "Zn 0.000 0.000 0.000; C 1.755 1.852 -3.417; C 1.804 1.290 -2.166; N 0.537 0.870 -1.810; C -0.264 1.170 -2.824; N 0.438 1.762 -3.811; H 2.521 2.293 -4.049; H 2.657 1.160 -1.505; H -1.332 0.979 -2.877; O -0.664 -0.811 1.900; O 0.342 1.903 1.094; O -0.213 -1.920 -0.892; O -2.081 0.600 -0.313; O 2.011 -0.590 0.492; H -1.498 -0.391 2.218; H -2.109 1.585 -0.471; H 1.135 1.808 1.675; H -0.753 -2.011 -1.719; H 2.408 0.045 1.123; H -0.485 -2.635 -0.279; H 0.053 2.086 -4.697; H 0.538 2.639 0.467; H 2.045 -1.462 0.961; H -2.588 0.478 0.521; H -0.005 -0.760 2.639; O 0.571 3.952 -0.740; H 1.146 3.728 -1.490; H 0.838 4.843 -0.467; O 1.322 -0.936 3.744; H 1.691 -1.724 3.282; H 1.147 -1.202 4.678; O 2.013 -2.897 1.949; H 1.158 -3.342 1.764; H 2.720 -3.579 1.874; O 4.007 -4.795 1.771; H 4.558 -4.692 0.978; H 4.633 -4.737 2.510; O -1.626 -2.075 -3.193; H -2.418 -1.521 -2.977; H -1.974 -2.961 -3.376; O -3.002 0.505 2.289; H -2.760 1.448 2.461; H -3.816 0.318 2.779; O -2.170 3.294 -0.557; H -1.251 3.574 -0.755; H -2.242 3.417 0.411; O 2.484 1.194 2.594; H 2.151 0.486 3.203; H 3.186 1.670 3.060; O 0.862 -1.646 6.369; H 0.510 -0.910 6.895; H 0.202 -2.350 6.467; O -0.643 -3.477 1.344; H -0.842 -2.577 1.696; H -1.337 -4.066 1.675; O -1.901 2.973 2.261; H -1.725 3.584 2.992; H -1.022 2.618 1.979; O -3.596 -0.374 -2.401; H -3.104 -0.030 -1.616; H -4.395 -0.788 -2.041"}], "run_times": ["a search by a learned potential (OrbMol-v2, with a cheap continuum), with single points by B3LYP-D4 in C-PCM water in PySCF, 4 runs (3 to 25 atoms): 18 to 271 s each on 8 vCPUs (AMD EPYC, Intel Xeon).", "relaxation of the likeliest forms by B3LYP-D4 in C-PCM water, in PySCF, 4 runs (19 to 25 atoms): 117 to 836 s each on 8 vCPUs (AMD EPYC).", "a search by a learned potential (OrbMol-v2, with a cheap continuum), with single points and forces by B3LYP-D4 in C-PCM water in PySCF, 3 runs (19 to 25 atoms): 164 to 543 s each on 8 vCPUs (AMD EPYC, Intel Xeon).", "relaxation of the likeliest forms by B3LYP-D4 in C-PCM water, in PySCF, 2 runs (3 to 9 atoms): 17 to 33 s each on 4 vCPUs (AMD EPYC).", "vibrations by B3LYP-D4 in C-PCM water, in PySCF, 2 runs (3 to 9 atoms): 5 to 77 s each on 4 vCPUs (AMD EPYC).", "def2-TZVPD single points in PySCF, in four functionals in SMD water, and in ωB97M-V also in C-PCM and a vacuum, 10 runs (3 to 25 atoms): 11 to 710 s each on 4 vCPUs (AMD EPYC).", "vibrations by B3LYP-D4 in C-PCM water, in PySCF, 4 runs (16 to 25 atoms): 155 to 875 s each on 16 vCPUs (AMD EPYC).", "a search of outer waters by a learned potential (OrbMol-v2, with a cheap continuum), 8 runs (45 to 61 atoms): 758 to 1,528 s each on 32 vCPUs (AMD EPYC).", "relaxation with outer waters by B3LYP-D4 in C-PCM water, in PySCF, 8 runs (45 to 61 atoms): 362 to 1,027 s each on 16 vCPUs (AMD EPYC, Intel Xeon).", "vibrations with outer waters by B3LYP-D4 in C-PCM water, in PySCF, 12 runs (45 to 61 atoms): 1,220 to 2,573 s each on 32 vCPUs (AMD EPYC, Intel Xeon).", "def2-TZVPD single points in PySCF, in three functionals in SMD water, 6 runs (45 to 55 atoms): 519 to 1,275 s each on 16 vCPUs (AMD EPYC, Intel Xeon).", "def2-TZVPD single points in PySCF, in three functionals in SMD water, 2 runs (58 to 61 atoms): 796 to 930 s each on 32 vCPUs (AMD EPYC)."]}